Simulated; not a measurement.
{"what": "The least recoil energy that knocks N off a surface, as in sputtering and in the ion step of plasma atomic layer etching", "surface": "bare TiN(100)", "kick": "It's given to the N atom, along the outward normal.", "series": "Other records change the material, its ending, the modifier, its coverage, the kicked atoms or the angle.", "method": "Born–Oppenheimer molecular dynamics in plane-wave PAW DFT, with r²SCAN in VASP, a cutoff of 400 eV and no dipole correction. It has a shifted 2×2 mesh, Gaussian smearing of 0.2 eV, whose free energy it follows, and the PAW files N and Ti_pv.", "search": "The kicked atoms are given one common velocity, and the rest start still, at 0 K. Velocity Verlet moves them on VASP's forces, with no thermostat and a time step that keeps each move under about 0.1 Å. As bonds stretch, the electrons are solved again from spin-polarised starts, and a lower state is taken. A trial near the threshold then goes back to about where that state became the lower. The energy that it still gains is added to the outward motion of the kicked atoms and their ligands. A trial ends once the leading atom has turned back, or has come clear, with whatever it carries, by 2.5 Å more than the covalent radii's sum and at least 4 Å, or by 0.8 Å less once it's over the whole slab and pulled by under 0.2 eV/Å. One that does neither in 1.6 ps or 700 steps, or that nears the slab's next image, counts as not leaving. One that is clear counts as leaving if it has energy to spare. That is its kinetic energy along the normal, less the binding that remains and the numerical drift of the total energy, of which a hot molecule, or one with atoms that weren't kicked, is charged only its rise's share. The binding comes from the slab and the fragment calculated apart, each neutral and as it stands. Kicks are tried until one that takes it off and one that doesn't lie within 6%. That assumes that a stronger kick never does less, which can fail where the atom runs into others or can take them with it. Where that seemed likely, a weaker kick was tried too.", "limits": "This is one site and one direction, and counts only the first flight. What leaves is taken to be neutral, and the electrons stay in their lowest state that was found. Their total spin is free to change, which a real flight may be too quick for, and would then cost more. There are no vibrations, which would spread the threshold, and no spin–orbit coupling, which would lower it for a heavy open-shell atom. It isn't the ion energy at which sputtering begins, since an ion passes on only part of its energy, and that has to be turned outwards.", "check_against_measurements": "Three thresholds in r²SCAN were checked against electron-beam damage. A threshold's largest part is the energy to free an atom, which was checked by 24 elements' cohesive energies, without zero-point or spin–orbit terms. In r²SCAN those are a mean of 0.36 eV (6%) off, and the differences between elements 0.51 eV (25%), of which 94% have the right sign. The three thresholds meet the marks that were set beforehand, and those differences miss theirs, of 20%. Neither check has a surface of this sort, so it's unchecked.", "slab": "Ti₃₂N₃₂, over 71 Å². The slab was cut from the bulk crystal, with 4 atomic layers. The lowest 2 are held at the bulk's places. Its lattice is r²SCAN+rVV10's, from our DFT code. Its free atoms were relaxed in r²SCAN in VASP, to a largest force of 0.04 eV/Å.", "threshold_in_r²SCAN": {"eV": 9.38, "between_eV": [9.133, 9.635], "found": "as the middle of those two kicks, to within 2.7%", "the_N_leaves_just_above_it_as": "N", "ratio_to_the_frozen_removal_energy": 1.12}, "the_kicked_atoms": {"about": "In r²SCAN, before the kick. Bonds are judged by distance, up to 1.25 times the covalent radii's sum, but none is counted between a compound's cations, and only one for an H on a non-metal. Bader's charges scatter by about 0.1 e between like atoms.", "kicked_mass_Da": 14.0, "depth_of_the_N_under_the_highest_atom_Å": 0.0, "bonds_to_the_rest_Å": {"N–Ti": [2.12, 2.12, 2.12, 2.12, 2.17]}, "Bader_charges_e": {"the_kicked_N": -1.74, "mean_of_the_atoms_that_hold_it": {"Ti": 1.76}}}, "frozen_removal_energy": {"about": "The energy to take the kicked atoms far away with every atom frozen, theirs and the slab's, as single points on the r²SCAN structure. The slab and the free atoms are each neutral, and each the lowest that a few starting spins led to. The other methods start from r²SCAN's electronic states, and only rVV10 has long-range dispersion. Nothing relaxes, so it's more than a desorption energy.", "eV": {"r²SCAN": 8.37, "r²SCAN+rVV10": 8.49, "PBEsol": 8.94, "RPBE": 7.87}, "the_methods": "agree that it costs energy", "spread_eV": 1.07, "spread_%_of_r²SCAN's": 12.8, "moments_in_r²SCAN_μB": {"free N": 3, "the slab that is left": 0.02}}, "trials_in_r²SCAN": [{"kick_eV": 9.133, "outcome": "the N turned back", "after_fs": 163, "steps_calculated": 76, "highest_rise_Å": 3.45, "gained_by_changes_of_spin_state_eV": 0.01, "drift_of_the_total_energy_%_of_the_kick": -0.5}, {"kick_eV": 9.635, "outcome": "N leaves", "after_fs": 68, "steps_calculated": 44, "highest_rise_Å": 3.65, "kinetic_energy_along_the_normal_eV": 0.52, "binding_that_remains_eV": 0.19, "spare_eV": 0.37, "gained_by_changes_of_spin_state_eV": 0.02, "drift_of_the_total_energy_%_of_the_kick": -0.4}, {"kick_eV": 12.01, "outcome": "N leaves", "after_fs": 42, "steps_calculated": 41, "highest_rise_Å": 3.66, "kinetic_energy_along_the_normal_eV": 3.18, "binding_that_remains_eV": 0.23, "spare_eV": 2.97, "gained_by_changes_of_spin_state_eV": 0.17, "drift_of_the_total_energy_%_of_the_kick": -0.2}], "the_slowest_flight_that_left": {"about": "In r²SCAN, after the kick of 9.635 eV. The rise, the kinetic energy and the pull are along the normal, for the centre of mass of the kicked atoms with any ligands that hung on them, less any that have broken away. Their moment is that within the PAW spheres, which hold only part of it.", "columns": ["fs", "rise_Å", "kinetic_energy_eV", "the_cell's_potential_energy_eV", "pull_back_eV_per_Å", "moment_μB"], "rows": [[4.76, 0.54, 8.65, 0.97, 3.16, 0.0], [9.96, 1.07, 6.63, 2.94, 4.24, 0.0], [14.99, 1.51, 4.63, 4.79, 4.71, 0.0], [22.7, 2.04, 2.44, 6.79, 3.15, 1.05], [33.5, 2.56, 1.22, 8.1, 1.64, 1.45], [45.77, 3.0, 0.75, 8.42, 0.55, 1.66], [62.61, 3.5, 0.56, 8.19, 0.28, 1.78]], "hardest_pull_eV_per_Å": 4.71, "at_a_rise_of_Å": 1.6, "as_N_comes_clear": {"angle_from_the_normal_deg": 0, "kinetic_energy_of_its_sideways_motion_eV": 0.0, "kinetic_energy_of_the_slab_eV": 0.81, "largest_move_of_an_atom_of_the_slab_Å": 0.18}}, "least_energy_of_a_particle_that_could_give_the_kick": {"about": "By the kinematics of one elastic head-on collision, from the r²SCAN threshold. They hold only for one direct hit from behind the atom, as by an electron that has crossed a thin foil, and aren't thresholds for a plasma's ions.", "an_ion_eV": {"He": 13.6, "Ne": 9.7, "Ar": 12.2, "Kr": 19.1, "Xe": 26.9}, "an_electron_keV": 56.8}, "tests_of_the_method": {"The frozen removal energy in r²SCAN on a shifted 4×4 mesh": {"eV": 8.36, "difference_eV": -0.01, "difference_%": -0.1}}, "structure": {"about": "In Å, with atoms counted from 0.", "cell": [[8.449, 0.0, 0.0], [0.0, 8.449, 0.0], [0.0, 0.0, 20.4]], "symbols": ["Ti", "Ti", "Ti", "Ti", "Ti", "Ti", "Ti", "Ti", "N", "N", "N", "N", "N", "N", "N", "N", "Ti", "Ti", "Ti", "Ti", "Ti", "Ti", "Ti", "Ti", "N", "N", "N", "N", "N", "N", "N", "N", "Ti", "Ti", "Ti", "Ti", "Ti", "Ti", "Ti", "Ti", "N", "N", "N", "N", "N", "N", "N", "N", "Ti", "Ti", "Ti", "Ti", "Ti", "Ti", "Ti", "Ti", "N", "N", "N", "N", "N", "N", "N", "N"], "positions": [[2.112, 4.224, 2.0], [4.224, 6.336, 2.0], [2.112, 0.0, 2.0], [4.224, 2.112, 2.0], [6.336, 4.224, 2.0], [0.0, 6.336, 2.0], [6.336, 0.0, 2.0], [0.0, 2.112, 2.0], [4.224, 4.224, 2.0], [6.336, 6.336, 2.0], [4.224, 0.0, 2.0], [6.336, 2.112, 2.0], [0.0, 4.224, 2.0], [2.112, 6.336, 2.0], [0.0, 0.0, 2.0], [2.112, 2.112, 2.0], [4.224, 4.224, 4.112], [6.336, 6.336, 4.112], [4.224, 0.0, 4.112], [6.336, 2.112, 4.112], [0.0, 4.224, 4.112], [2.112, 6.336, 4.112], [0.0, 0.0, 4.112], [2.112, 2.112, 4.112], [6.336, 4.224, 4.112], [0.0, 6.336, 4.112], [6.336, 0.0, 4.112], [0.0, 2.112, 4.112], [2.112, 4.224, 4.112], [4.224, 6.336, 4.112], [2.112, 0.0, 4.112], [4.224, 2.112, 4.112], [6.336, 4.224, 6.294], [0.001, 6.335, 6.293], [6.335, 0.001, 6.293], [0.001, 2.114, 6.293], [2.113, 4.223, 6.294], [4.224, 6.335, 6.293], [2.113, 0.0, 6.294], [4.223, 2.114, 6.294], [0.0, 4.224, 6.264], [2.112, 6.336, 6.264], [0.0, 0.0, 6.264], [2.112, 2.112, 6.264], [4.225, 4.224, 6.264], [6.337, 6.337, 6.263], [4.224, 0.0, 6.264], [6.337, 2.112, 6.264], [-0.001, 4.224, 8.309], [2.111, 6.338, 8.309], [-0.002, 0.0, 8.309], [2.112, 2.11, 8.309], [4.226, 4.225, 8.31], [6.338, 6.338, 8.309], [4.226, -0.001, 8.309], [6.337, 2.111, 8.309], [2.112, 4.224, 8.466], [4.224, 6.336, 8.466], [2.112, 0.0, 8.468], [4.224, 2.112, 8.466], [6.336, 4.224, 8.469], [0.0, 6.336, 8.468], [6.336, 0.0, 8.469], [0.0, 2.112, 8.466]], "held_atoms": [0, 1, 2, 3, 4, 5, 6, 7, 8, 9, 10, 11, 12, 13, 14, 15, 16, 17, 18, 19, 20, 21, 22, 23, 24, 25, 26, 27, 28, 29, 30, 31], "kicked_atoms": [56], "direction_of_the_kick": [0, 0, 1], "moves_of_over_0.2_Å_by_the_end_of_the_trial_at_9.635_eV": {"N 56": [0.0, 0.0, 3.65]}}, "run_times": ["r²SCAN relaxation in VASP (64 atoms): 1,951 s on 32 vCPUs (AMD EPYC).", "single point in VASP (r²SCAN), 6 runs (63 to 64 atoms): 504 to 1,415 s each on 32 vCPUs (AMD EPYC, Intel Xeon).", "single points of a free atom or molecule in VASP, in several spin states (r²SCAN) (1 atoms): 18 s on 16 vCPUs (AMD EPYC).", "a leg of a r²SCAN trajectory in VASP, 7 runs (64 atoms): 893 to 4,731 s each on 32 vCPUs (AMD EPYC, Intel Xeon).", "single points in VASP (r²SCAN, r²SCAN+rVV10, PBEsol, RPBE), 2 runs (63 to 64 atoms): 372 to 573 s each on 32 vCPUs (AMD EPYC).", "single points of a free atom or molecule in VASP, in several spin states (r²SCAN, r²SCAN+rVV10, PBEsol, RPBE) (1 atoms): 28 s on 16 vCPUs (AMD EPYC).", "r²SCAN single point in VASP, with Bader's charges by critic2 (64 atoms): 457 s on 32 vCPUs (AMD EPYC)."]}